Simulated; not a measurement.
{"formula": "Hf5ZrN4", "space_group": "C2/m", "property": "band gap", "method": {"name": "HSE06, without phonons or spin–orbit coupling", "program": "dft", "known_error": "In our tests HSE06 closed several narrow gaps, of up to 0.3 eV, and an optical one of 0.75 eV. A zero can also be false where the real crystal has a lower symmetry."}, "notes": ["The calculation keeps the crystal's symmetry, so it could miss a gap that needs orbitals or charges to order, or atoms to pair."], "values": {"band_gap_eV": 0.0}, "structure": {"cell": {"a": 13.781, "b": 3.229, "c": 6.48, "beta": 103.81}, "sites": [["Hf", "2a", 0, 0, 0], ["Hf", "4i", 0.3296, 0, 0.1755], ["Hf", "4i", 0.3351, 0, 0.6572], ["Zr", "2c", 0, 0, 0.5], ["N", "4i", 0.1681, 0, 0.5821], ["N", "4i", 0.4963, 0, 0.2441]], "relaxed_in": "r²SCAN", "starting_structure": "a calculated one from the Alexandria database"}, "ground_state": {"method": "r²SCAN", "program": "dft", "energy_above_hull_meV_per_atom": 76, "band_gap_eV": 0.0, "band_gap_with_spin_orbit_eV": 0.0, "magnetic_order": "none"}, "run_times": {"this_property": ["HSE06 single point with band energies (10 atoms, 120 k-points, bands at 12 k-points): 5.5 min on 16 vCPUs (AMD EPYC)."]}}